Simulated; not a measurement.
{"formula": "PdSO4", "space_group": "C2/c", "property": "Bader charges", "method": {"name": "r²SCAN, with Bader's analysis of the density", "program": "our DFT code", "known_error": "In our tests on over 100 crystals, our DFT code's and VASP's mean charges of an element differed by 0.01 e in the median, and by about 0.3 e at most, in perchlorates, where our DFT code's match a calculation with all the electrons."}, "notes": ["A Bader charge is not an oxidation state: in a salt it's usually smaller, and in an alloy it also counts how the atoms share the space.", "Our own script averages the atoms' charges, and gives any maximum of the density on a bond between two like atoms of a non-metal or metalloid to those atoms.", "The remaining notes are on the crystal's structure and ground state.", "In our tests on compounds of Rh, Ir, Pd, Pt or Au with oxygen or a halogen, the gap in r²SCAN was typically 30 to 50% narrower than HSE06's, which may itself be too wide."], "caution": "The crystal's structure or ground state is in some doubt; see the notes after the results.", "values": {"mean_charges_e": {"Pd": 1.08, "S": 4.05, "O": -1.28}, "mean_basin_volumes_Å3": {"Pd": 19.1, "S": 3.5, "O": 15.2}}, "structure": {"cell": {"a": 7.476, "b": 6.01, "c": 7.693, "beta": 99.64}, "sites": [["Pd", "4c", 0.25, 0.25, 0], ["S", "4e", 0, 0.078, 0.25], ["O", "8f", 0.0135, 0.2176, 0.0933], ["O", "8f", 0.1681, 0.0578, 0.7856]], "relaxed_in": "r²SCAN", "starting_structure": "a calculated one from the Materials Project"}, "ground_state": {"method": "r²SCAN", "program": "our DFT code", "energy_above_hull_meV_per_atom": 9, "magnetic_order": "none"}, "notes_on_the_results": {"notes": ["The remaining notes are on the crystal's structure and ground state.", "The crystal lies 9 meV per atom above another structure of this formula, one from OQMD in space group P4_2/m."]}, "run_times": {"this_property": ["Our DFT code, r²SCAN single point with Bader charges (12 atoms, 240 k-points): 23 s on 4 vCPUs (Intel Xeon)."]}}